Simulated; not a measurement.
{"title": "C₂H₂(g) → C₂H₂*, at the two atoms of one dimer (bare Si and bare Si) on otherwise H-covered 3C-SiC(001)-2×1", "sort": "addition to dangling bonds", "process": "epitaxy on 3C-SiC from the vapour, or its doping, pretreatment or contamination", "equation": "C₂H₂(g) → C₂H₂*", "surface": "H-covered 3C-SiC(001)-2×1: rows of dimers, eight to a cell, on the face that ends in Si. Each dangling bond bears H, except at the reacting site. The site is the two atoms of one dimer (Si and Si), which are bare. What it costs to uncover a site isn't counted. In the equation, * marks a group on the surface.", "molecules": ["acetylene"], "series": [{"series": "addition to dangling bonds, as the crystal changes (reaction: C₂H₂(g) → C₂H₂*; face: (001)-2×1; cover of the other sites: H; site: the two atoms of one dimer)", "what_changes": "the crystal", "here": "3C-SiC, at the two atoms of one dimer (bare Si and bare Si)"}, {"series": "addition to dangling bonds, as the reaction changes (crystal: 3C-SiC; face: (001)-2×1; cover of the other sites: H; at the two atoms of one dimer (bare Si and bare Si))", "what_changes": "the reaction", "here": "C₂H₂(g) → C₂H₂*"}], "method": {"slab": "The slab has 7 atomic layers, and was built at the bulk's r²SCAN+rVV10 lattice constants. Its lowest two layers are held, as is the underside's ending of H on dimers. The top's reconstruction and cover were chosen, and weren't tested against others. For this record DFT relaxed all but the 48 held atoms of the slab's 142 (Si₆₄C₄₈H₃₀), in a periodic cell of 12.31 by 12.31 Å at 90° (1.52 nm²) that is 22.5 Å high.", "dft": "Plane-wave PAW DFT in our DFT code, with a cutoff of 510 eV (around which the plane waves fade out), a 2×2 mesh of k-points shifted from Γ by 0.5 and 0.5 of a step, Gaussian smearing of 0.02 eV and a dipole correction. Each gas is one molecule in a box, at the same cutoff. Structures were converged on r²SCAN+rVV10's own forces, to 0.03 eV/Å unless a doubt says otherwise, by our optimiser, in which a learned potential only chooses the next point. Each energy is then a single point with a search for lower electronic states, magnetic ones included. The values in HSE06-D3(BJ), rev-vdW-DF2 and RPBE are such single points on r²SCAN+rVV10's structures, and not those methods' own minima or saddles. RPBE has no dispersion term, so can put a state that dispersion binds, as it does a large adsorbed molecule, far too high.", "search": "Paths were searched with the potential PET-MAD (PET-MAD-S 1.6, learned from r²SCAN without spin), with D3(BJ) added. From 1 choice of reacting atoms it relaxed 125 poses with the bonds half made, tried to climb from 6 of them to saddles, and drove the bonds from 10 other starts, and found 13 paths, repeats included. 3 of the lowest paths were then tried in DFT. The record gives one that runs downhill from the gas if there is one, and otherwise the lowest, preferring those without side reactions. Each saddle has a negative curvature in DFT, and was followed down on both sides. A lower path, or another reaction altogether, may exist. Any barrier between the gas and the path's start wasn't searched for in DFT.", "zero_point_terms": "They are harmonic, from the vibrations of 12 atoms at and around the reacting bonds, with all the others held. Each is for r²SCAN+rVV10's own states, and needn't suit a method whose value is between others.", "warnings": "The optimiser's points go through the program's interface for dynamics, which can warn of a trajectory's energy whenever the search jumps to an unrelated structure. A real change of electronic state at a given structure shows against its single point, and is then listed as a doubt."}, "known_errors": ["This sort of step missed our check against measurements. Against the measured activation energy of acetylene's sticking on Si(001), with zero-point terms added and the lowest of our mechanisms, r²SCAN+rVV10 was 0.50 eV too low (311% of its size). On the same structures the error was 0.48 eV (302%) in HSE06-D3(BJ), 0.41 eV (255%) in rev-vdW-DF2, 0.01 eV (6%) in RPBE. An apparent activation energy of sticking is only a rough measure of the saddle's energy from the gas.", "In 94 random steps of this kind, a second search with two to four times the tries found a path more than 0.1 eV lower, or one with no barrier, in 6, where barriers averaged 1.0 eV. Six slower ones hadn't ended, and neither search can find a mechanism that wasn't among its routes.", "On our structures, mostly of non-metals, VASP's single points repeated 133 of r²SCAN+rVV10's barriers to 0.008 eV on average (1% of their mean size), and 159 reaction energies to 0.012 eV (1%). A finer k-mesh moved such values by under 0.01 eV on average (under 1%), and by 0.17 eV at most.", "Energies are electronic ones, extrapolated to no smearing, with no zero-point, thermal or entropy terms and no spin–orbit coupling. They hold for this slab and coverage, and the slab's size wasn't varied for this case."], "doubts": ["Some of these results are doubtful; see the notes after them."], "reacting_bonds": {"site_and_mechanism": "one C atom bonds to each site", "bonds_to_form": ["C143–Si11", "C144–Si12"]}, "outcome": "One saddle was found on the path.", "values": [{"quantity": "barrier"}, {"quantity": "saddle's energy from the gas"}, {"quantity": "reverse barrier"}, {"quantity": "adsorption energy, with a bond of the step's already formed", "definition": "The energy of the path's start less that of the reactants apart. In that state Si12–C144 formed already, so the step has begun. Only places near the reacting sites were searched.", "eV": {"HSE06-D3(BJ)": -1.41, "rev-vdW-DF2": -0.94, "RPBE": -0.52}, "zero_point_term_to_add_eV": {"r²SCAN+rVV10": 0.06}}, {"quantity": "reaction energy", "definition": "The energy of the path's end less that of the reactants apart. It's negative where the step releases energy. The product is the minimum in which this path ends, and may not be the lowest.", "eV": {"r²SCAN+rVV10": -3.63, "HSE06-D3(BJ)": -3.87, "rev-vdW-DF2": -3.29, "RPBE": -2.79}, "agreement": "The slab's 3 methods with dispersion agree on the sign, and span 0.58 eV, or 16% of r²SCAN+rVV10's value. RPBE, without dispersion, has the same sign as r²SCAN+rVV10.", "zero_point_term_to_add_eV": {"r²SCAN+rVV10": 0.17}}], "notes": ["HSE06-D3(BJ)'s values are less sure, since the program warned of the surface before the step (dispersion reference change).", "rev-vdW-DF2's values are less sure, since the program warned of the path's start and the saddle (changed order).", "RPBE's values are less sure, since the program warned of the path's start and the saddle (changed order)."], "states": {"about": "All of these are r²SCAN+rVV10's, unless a key names another method. An atom's number is its place in the cell, and a bonded neighbour is any atom within about 1.3 times the sum of the covalent radii, which at a saddle can be a mere contact. Energies count from the surface before the step, with any arriving gas far away. An imaginary wavenumber is from DFT's curvature along a direction that the optimiser's model gave, so its size is a lower limit. Stiff vibrations are the harmonic ones above 1300 cm⁻¹, of the atoms around the reacting bonds alone. Bader's charges are left out where their basins were doubtful, and on a slab with covalent bonds between like atoms, where their signs can mislead. Löwdin's are on another scale, and are too positive by the electrons that their orbitals miss, as their mean shows. Atoms' moments are Hirshfeld's. A slab's gap and edges are those of the whole thin slab at its k-points, surface states and underside included, so they aren't the material's own. Those points omit Γ, so they can overstate even the slab's gap, and serve only to compare states. Where a molecule has no bound empty level, its LUMO is a state of its box. The dipole is the whole cell's, and is positive where its positive end is on top.", "in_order": [{"state": "the surface before the step", "is": "a minimum", "bonded_neighbours_Å": {"Si11": "C23 1.99, C27 1.99, Si12 2.37", "Si12": "C24 1.83, C28 1.83, Si11 2.37"}, "loewdin_charges_e": {"Si11": 0.19, "Si12": 0.81, "mean of all atoms": 0.04}, "gap_eV": {"r²SCAN+rVV10": 1.06, "HSE06-D3(BJ)": 1.6}, "band_edges_from_the_vacuum_eV": {"r²SCAN+rVV10": {"highest_filled": -4.86, "lowest_empty": -3.8}, "HSE06-D3(BJ)": {"highest_filled": -5.12, "lowest_empty": -3.51}}, "dipole_e_Å": 0.03}, {"state": "the arriving gas", "is": "a molecule of C₂H₂", "stiff_vibrations_per_cm": [2062, 3416, 3518], "bonded_neighbours_Å": {"C143": "H146 1.06, C144 1.20", "C144": "H145 1.06, C143 1.20"}, "loewdin_charges_e": {"C143": -0.16, "C144": -0.16, "mean of all atoms": 0.05}, "homo_lumo_gap_eV": {"r²SCAN+rVV10": 7.35, "HSE06-D3(BJ)": 7.76}}, {"state": "the path's start", "is": "a minimum", "lengths_Å": {"C143–Si11": 4.36, "C144–Si12": 1.87}, "stiff_vibrations_per_cm": [1616, 2950, 3214], "bonded_neighbours_Å": {"Si11": "C27 1.89, C23 1.89, Si12 2.38", "Si12": "C144 1.87, C24 1.88, C28 1.89, Si11 2.38", "C143": "H146 1.08, C144 1.30", "C144": "H145 1.10, C143 1.30, Si12 1.87"}, "loewdin_charges_e": {"Si11": 0.49, "Si12": 0.84, "C143": -0.13, "C144": -0.42, "mean of all atoms": 0.04}, "moments_muB": {"cell": 0.0, "C143": 0.73, "Si11": -0.58}, "gap_eV": {"r²SCAN+rVV10": 1.58, "HSE06-D3(BJ)": 1.98}, "dipole_e_Å": 0.26}, {"state": "the saddle", "is": "a saddle", "lengths_Å": {"C143–Si11": 4.29, "C144–Si12": 1.87}, "imaginary_wavenumber_per_cm": 59, "stiff_vibrations_per_cm": [1615, 2953, 3213], "bonded_neighbours_Å": {"Si11": "C27 1.89, C23 1.89, Si12 2.38", "Si12": "C144 1.87, C24 1.88, C28 1.89, Si11 2.38", "C143": "H146 1.08, C144 1.30", "C144": "H145 1.10, C143 1.30, Si12 1.87"}, "loewdin_charges_e": {"Si11": 0.49, "Si12": 0.84, "C143": -0.13, "C144": -0.42, "mean of all atoms": 0.04}, "moments_muB": {"cell": 0.0, "C143": 0.73, "Si11": -0.58}, "gap_eV": {"r²SCAN+rVV10": 1.59, "HSE06-D3(BJ)": 1.98}, "dipole_e_Å": 0.25}, {"state": "the path's end", "is": "a minimum", "energy_eV": -3.63, "lengths_Å": {"C143–Si11": 1.9, "C144–Si12": 1.9}, "stiff_vibrations_per_cm": [1473, 3074, 3095], "bonded_neighbours_Å": {"Si11": "C23 1.87, C27 1.87, C143 1.90, Si12 2.29", "Si12": "C28 1.87, C24 1.87, C144 1.90, Si11 2.29", "C143": "H146 1.09, C144 1.36, Si11 1.90", "C144": "H145 1.09, C143 1.36, Si12 1.90"}, "loewdin_charges_e": {"Si11": 0.78, "Si12": 0.78, "C143": -0.35, "C144": -0.35, "mean of all atoms": 0.04}, "gap_eV": {"r²SCAN+rVV10": 2.26, "HSE06-D3(BJ)": 2.8}, "dipole_e_Å": 0.28}]}, "structures": {"about": "Positions in Å of the reacting groups and the atoms that hold them, with the vacuum along +z. The slab is periodic in its plane, so two bonded atoms may be printed a cell apart. The minima and saddles are r²SCAN+rVV10's.", "the path's start": "Si11 6.48 6.16 13.77; Si12 8.86 6.15 13.81; C23 6.16 4.60 12.75; C24 9.22 4.61 12.80; C27 6.16 7.71 12.75; C28 9.22 7.70 12.79; C143 9.91 5.22 16.28; C144 9.38 6.19 15.61; H145 9.05 7.10 16.14; H146 10.18 4.98 17.30", "the saddle": "Si11 6.48 6.16 13.77; Si12 8.87 6.15 13.81; C23 6.16 4.60 12.75; C24 9.22 4.61 12.79; C27 6.16 7.71 12.75; C28 9.22 7.70 12.79; C143 9.80 5.17 16.31; C144 9.43 6.20 15.59; H145 9.30 7.18 16.08; H146 10.06 4.95 17.34", "the path's end": "Si11 6.55 6.16 13.69; Si12 8.84 6.16 13.69; C23 6.14 4.58 12.77; C24 9.25 4.58 12.77; C27 6.14 7.73 12.77; C28 9.25 7.73 12.77; C143 7.02 6.15 15.53; C144 8.38 6.15 15.53; H145 8.96 6.16 16.45; H146 6.43 6.15 16.45"}, "notes_on_the_results": {"doubts": ["One of the potential's lowest adsorbed complexes reacted as DFT relaxed it, by this step or another, so there may be a way with no barrier, or a deeper well before the saddle.", "At the saddle none of the step's own bonds is clearly forming or breaking: each is either well beyond a bond's length or little changed by the unstable mode, in which H145 moves most. So it's either a very loose saddle or that of another motion on the way, such as a group's turning. Values that rest on it are this path's, and a better path may lie lower."]}, "run_times": ["relaxations with the learned potential PET-MAD and D3(BJ) (142 atoms): 204 s on 8 vCPUs (AMD EPYC).", "search for the step's paths with the learned potential PET-MAD and D3(BJ) (146 atoms): 2,652 s on 16 vCPUs (AMD EPYC).", "r²SCAN+rVV10 relaxation in our DFT code, with the learned potential PET-MAD choosing the steps, 3 runs (142 to 146 atoms): 69 to 138 s each on 16 vCPUs (AMD EPYC).", "r²SCAN+rVV10 single point in our DFT code, with a search for lower electronic states, 9 runs (142 to 146 atoms): 123 to 304 s each on 16 vCPUs (AMD EPYC).", "r²SCAN+rVV10 relaxation of a molecule in our DFT code, with the learned potential PET-MAD choosing the steps (4 atoms): 30 s on 8 vCPUs (AMD EPYC).", "r²SCAN+rVV10 single point of a molecule in our DFT code, with a search for lower electronic states (4 atoms): 27 s on 8 vCPUs (AMD EPYC).", "r²SCAN+rVV10 search for saddles and their ends in our DFT code, with the learned potential PET-MAD choosing the steps, 2 runs (146 atoms): 574 to 4,345 s each on 16 vCPUs (AMD EPYC).", "rev-vdW-DF2 single point of a molecule in our DFT code, with a search for lower electronic states (4 atoms): 10 s on 8 vCPUs (AMD EPYC).", "RPBE single point of a molecule in our DFT code, with a search for lower electronic states (4 atoms): 5 s on 8 vCPUs (AMD EPYC).", "HSE06-D3(BJ) single point of a molecule in our DFT code, with a search for lower electronic states (4 atoms): 11 s on 8 vCPUs (AMD EPYC).", "rev-vdW-DF2 single point in our DFT code, with a search for lower electronic states (142 atoms): 78 s on 16 vCPUs (AMD EPYC).", "RPBE single point in our DFT code, with a search for lower electronic states (142 atoms): 84 s on 16 vCPUs (AMD EPYC).", "HSE06-D3(BJ) single point in our DFT code, with a search for lower electronic states (142 atoms): 20 s on one H200.", "rev-vdW-DF2 single points on 3 structures in our DFT code, with a search for lower electronic states (146 atoms): 428 s on 16 vCPUs (AMD EPYC).", "RPBE single points on 3 structures in our DFT code, with a search for lower electronic states (146 atoms): 268 s on 16 vCPUs (AMD EPYC).", "HSE06-D3(BJ) single points on 3 structures in our DFT code, with a search for lower electronic states (146 atoms): 60 s on one H200.", "r²SCAN+rVV10 force constants by finite differences in our DFT code, 4 runs (142 to 146 atoms): 419 to 4,241 s each on 16 vCPUs (AMD EPYC).", "r²SCAN+rVV10 force constants by finite differences in our DFT code (4 atoms): 42 s on 8 vCPUs (AMD EPYC)."]}